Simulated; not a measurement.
{"formula": "SrCaMgF6", "space_group": "P-31c", "property": "dielectric response", "method": {"name": "r²SCAN perturbation theory, at 0 K", "program": "dft", "known_error": "In our tests against measurements, in r²SCAN, electronic permittivities of main-group and closed-shell compounds were typically 4% too high (65 crystals), and static ones under 20 were 4% off (85, mostly measured at room temperature)."}, "notes": ["The indices and the reflectance, at normal incidence, hold well below the gap and above the vibrations, and the polarisability is by Clausius and Mossotti's relation. A single permittivity is a mean over directions, and the single index and the reflectance follow from the mean electronic permittivity. The principal indices are listed lowest first, and the birefringence is their spread.", "Tensors have x along a and y in the plane of a and b, and a Born tensor is that of the atom at its site's listed position, with a row for each direction of the field.", "The listed frequencies are harmonic, at Γ and transverse, with each degenerate set given once. Stability away from Γ wasn't calculated.", "The remaining notes are on the crystal's structure and ground state.", "The gap of a halide in r²SCAN is typically 25 to 35% too narrow, by our tests."], "values": {"static_permittivity": 7.94, "electronic_permittivity": 1.99, "ionic_permittivity": 5.94, "refractive_index": 1.41, "principal_refractive_indices": [1.399, 1.419, 1.419], "birefringence": 0.02, "reflectance_below_the_gap": 0.029, "electronic_polarisability_Å3_per_formula_unit": 8.11, "static_permittivity_tensor": [[5.83, 0, 0], [0, 5.83, 0], [0, 0, 12.2]], "electronic_permittivity_tensor": [[2.01, 0, 0], [0, 2.01, 0], [0, 0, 1.96]], "born_charges_e": [{"site": "Sr", "mean": 2.4, "tensor": [[2.36, 0.04, 0], [-0.04, 2.36, 0], [0, 0, 2.47]]}, {"site": "Ca", "mean": 2.27, "tensor": [[2.4, 0, 0], [0, 2.4, 0], [0, 0, 2.02]]}, {"site": "Mg", "mean": 1.97, "tensor": [[2.05, 0, 0], [0, 2.05, 0], [0, 0, 1.82]]}, {"site": "F", "mean": -1.11, "tensor": [[-1.17, 0.01, 0.18], [0.01, -1.11, -0.24], [0.18, -0.24, -1.05]]}], "infrared_active_frequencies_cm-1": [62, 95, 127, 155, 161, 209, 252, 284, 305, 320, 341, 366, 401, 426], "permittivity_that_each_adds": [2.83, 0.17, 0.09, 0.96, 0.03, 0.1, 0.1, 0.0, 0.27, 0.05, 0.11, 0.66, 0.32, 0.24], "other_optical_frequencies_cm-1": [99, 103, 124, 133, 154, 203, 222, 229, 251, 291, 305, 320, 350, 362, 369, 371, 422, 428, 431, 510], "highest_polar_longitudinal_frequency_cm-1": 528}, "structure": {"cell": {"a": 5.596, "c": 10.064}, "sites": [["Sr", "2b", 0, 0, 0], ["Ca", "2c", "1/3", "2/3", 0.25], ["Mg", "2d", "2/3", "1/3", 0.25], ["F", "12i", 0.0335, 0.372, 0.6405]], "relaxed_in": "r²SCAN", "starting_structure": "a calculated one from the Alexandria database"}, "ground_state": {"method": "r²SCAN", "program": "dft", "energy_above_hull_meV_per_atom": 79, "magnetic_order": "none"}, "notes_on_the_results": {"notes": ["Of the 5.94 that the ions add to the mean permittivity, 2.83 comes from the vibration at 62 cm⁻¹ (kinetic energy 70% F and 20% Sr), 0.96 from that at 155 cm⁻¹ (55% Sr and 39% F) and 0.66 from that at 366 cm⁻¹ (68% F, 18% Ca and 13% Mg). The polar vibrations' mean frequency, weighted by what each adds and taken over inverse squares, is 85 cm⁻¹.", "The lowest optical vibration's kinetic energy is 70% F and 20% Sr, and the highest one's 48% F, 39% Mg and 13% Ca.", "The structure's symmetry forbids piezoelectricity."]}, "run_times": {"this_property": ["r²SCAN DFPT Γ-point phonons, permittivity and Born charges with their ground state (18 atoms, 48 k-points, further k-points of its own for the field's response): 51 s on 16 vCPUs (Intel Xeon)."]}}